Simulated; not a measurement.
{"series": "Core levels of the products of the adsorption of HBr on hydroxylated HfO₂", "what_changes": "its form and face", "about": "These values are gathered from the members' own records, and the series may have further members that aren't given here. A pair of members is compared in the methods that have both. The methods disagree on it if two put it in opposite orders, each by more than any stated margin, and it's otherwise too close to tell if one is within that margin. Signs are counted likewise. A percentage is null where the mean size is within the margin. Agreement between methods doesn't show that they're right.", "quantities": [{"quantity": "Br 3d5/2 binding energy from the clean face's vacuum level, in eV", "methods_and_checks": ["Plane-wave PAW DFT in VASP 6.6.1, as the difference of total energies with and without a core hole, corrected on a surface for the hole's periodic images. Each functional takes the same structure, which r²SCAN+rVV10 in our DFT code relaxed, mostly from a learned potential's proposal. Each element's binding energies are tied to one measured line, so the functionals' agreement on their size shows little, and it's their changes between members that test them. The runs have a frozen core, and on our test molecules r²SCAN's 2p shifts of Al, Si, P and S were on average 6 to 7% larger than all-electron PySCF's, by up to 0.6 eV, and some metals' were off by as large a share or more. A small shift whose initial- and final-state parts nearly cancel can be off by a larger one. A member with unlike atoms of an element gives the sort that its note names. Unless the quantity names an element, that atom can be of another element from one member to the next, as the one that binds comes first. Outside metals each face has its own zero, its vacuum level, so a change of binding energy between faces includes that of their potentials, and spectra wouldn't show it as it stands. Members can differ in their site and coverage, and their own records have the known errors."], "members": [{"member": "hydroxylated monoclinic HfO₂(-111), with 2.3 terminal OH and 2.3 bridging OH per nm²", "note": "3d5/2 of Br, bonded to Hf of the surface; its sort is unchecked against measurements", "r²SCAN": 73.75, "HSE06": 73.75, "PBEsol": 73.8}, {"member": "hydroxylated monoclinic HfO₂(001), with 7.6 bridging OH per nm²", "note": "3d5/2 of Br, bonded to Hf of the surface; its sort is unchecked against measurements", "r²SCAN": 73.49, "HSE06": 73.52, "PBEsol": 73.57}, {"member": "amorphous HfO₂ with 6.7 OH per nm²", "note": "3d5/2 of Br (which has no bond to the surface); its sort is unchecked against measurements", "r²SCAN": 72.59, "HSE06": 72.57, "PBEsol": 72.73}], "agreement": {"margin": 0.1, "all methods": {"on_each_member's_sign": {"agree": 3, "disagree": 0}, "on_each_pair's_order": {"agree": 3, "disagree": 0}}, "HSE06 against r²SCAN": {"on_each_member's_sign": {"agree": 3, "disagree": 0}, "on_each_pair's_order": {"agree": 3, "disagree": 0}, "mean_difference": 0.00333, "mean_absolute_difference_as_percent_of_the_mean_size": 0.0, "mean_absolute_difference_in_changes_between_members_as_percent_of_their_mean_size": 4.3}, "PBEsol against r²SCAN": {"on_each_member's_sign": {"agree": 3, "disagree": 0}, "on_each_pair's_order": {"agree": 3, "disagree": 0}, "mean_difference": 0.09, "mean_absolute_difference_as_percent_of_the_mean_size": 0.1, "mean_absolute_difference_in_changes_between_members_as_percent_of_their_mean_size": 7.8}}}, {"quantity": "shift from free HBr's Br bonded to H, in eV", "methods_and_checks": ["Plane-wave PAW DFT in VASP 6.6.1, as the difference of total energies with and without a core hole, corrected on a surface for the hole's periodic images. Each functional takes the same structure, which r²SCAN+rVV10 in our DFT code relaxed, mostly from a learned potential's proposal. Each element's binding energies are tied to one measured line, so the functionals' agreement on their size shows little, and it's their changes between members that test them. The runs have a frozen core, and on our test molecules r²SCAN's 2p shifts of Al, Si, P and S were on average 6 to 7% larger than all-electron PySCF's, by up to 0.6 eV, and some metals' were off by as large a share or more. A small shift whose initial- and final-state parts nearly cancel can be off by a larger one. A member with unlike atoms of an element gives the sort that its note names. Unless the quantity names an element, that atom can be of another element from one member to the next, as the one that binds comes first. Outside metals each face has its own zero, its vacuum level, so a change of binding energy between faces includes that of their potentials, and spectra wouldn't show it as it stands. Members can differ in their site and coverage, and their own records have the known errors."], "members": [{"member": "hydroxylated monoclinic HfO₂(-111), with 2.3 terminal OH and 2.3 bridging OH per nm²", "note": "3d5/2 of Br, bonded to Hf of the surface; counted from free HBr's Br bonded to H; its sort is unchecked against measurements", "r²SCAN": -3.61, "HSE06": -3.61, "PBEsol": -3.56}, {"member": "hydroxylated monoclinic HfO₂(001), with 7.6 bridging OH per nm²", "note": "3d5/2 of Br, bonded to Hf of the surface; counted from free HBr's Br bonded to H; its sort is unchecked against measurements", "r²SCAN": -3.87, "HSE06": -3.84, "PBEsol": -3.79}, {"member": "amorphous HfO₂ with 6.7 OH per nm²", "note": "3d5/2 of Br (which has no bond to the surface); counted from free HBr's Br bonded to H; its sort is unchecked against measurements", "r²SCAN": -4.77, "HSE06": -4.79, "PBEsol": -4.63}], "agreement": {"margin": 0.1, "all methods": {"on_each_member's_sign": {"agree": 3, "disagree": 0}, "on_each_pair's_order": {"agree": 3, "disagree": 0}}, "HSE06 against r²SCAN": {"on_each_member's_sign": {"agree": 3, "disagree": 0}, "on_each_pair's_order": {"agree": 3, "disagree": 0}, "mean_difference": 0.00333, "mean_absolute_difference_as_percent_of_the_mean_size": 0.4, "mean_absolute_difference_in_changes_between_members_as_percent_of_their_mean_size": 4.3}, "PBEsol against r²SCAN": {"on_each_member's_sign": {"agree": 3, "disagree": 0}, "on_each_pair's_order": {"agree": 3, "disagree": 0}, "mean_difference": 0.09, "mean_absolute_difference_as_percent_of_the_mean_size": 2.2, "mean_absolute_difference_in_changes_between_members_as_percent_of_their_mean_size": 7.8}}}, {"quantity": "shift from the substrate's own line, of a surface atom that the species has changed, in eV", "methods_and_checks": ["Plane-wave PAW DFT in VASP 6.6.1, as the difference of total energies with and without a core hole, corrected on a surface for the hole's periodic images. Each functional takes the same structure, which r²SCAN+rVV10 in our DFT code relaxed, mostly from a learned potential's proposal. Each element's binding energies are tied to one measured line, so the functionals' agreement on their size shows little, and it's their changes between members that test them. The runs have a frozen core, and on our test molecules r²SCAN's 2p shifts of Al, Si, P and S were on average 6 to 7% larger than all-electron PySCF's, by up to 0.6 eV, and some metals' were off by as large a share or more. A small shift whose initial- and final-state parts nearly cancel can be off by a larger one. A member with unlike atoms of an element gives the sort that its note names. Unless the quantity names an element, that atom can be of another element from one member to the next, as the one that binds comes first. Outside metals each face has its own zero, its vacuum level, so a change of binding energy between faces includes that of their potentials, and spectra wouldn't show it as it stands. Members can differ in their site and coverage, and their own records have the known errors."], "members": [{"member": "hydroxylated monoclinic HfO₂(-111), with 2.3 terminal OH and 2.3 bridging OH per nm²", "note": "4f7/2 of surface Hf bonded to 6 O, and to Br of the species; its sort is unchecked against measurements", "r²SCAN": 0.15, "HSE06": 0.16, "PBEsol": 0.13}, {"member": "hydroxylated monoclinic HfO₂(001), with 7.6 bridging OH per nm²", "note": "4f7/2 of surface Hf bonded to 6 O, and to Br of the species; its sort is unchecked against measurements", "r²SCAN": 0.32, "HSE06": 0.34, "PBEsol": 0.3}, {"member": "amorphous HfO₂ with 6.7 OH per nm²", "note": "1s of surface O bonded to 2 H and Hf; its sort is unchecked against measurements", "r²SCAN": 3.14, "HSE06": 3.15, "PBEsol": 2.89}], "agreement": {"margin": 0.1, "all methods": {"on_each_member's_sign": {"agree": 3, "disagree": 0}, "on_each_pair's_order": {"agree": 3, "disagree": 0}}, "HSE06 against r²SCAN": {"on_each_member's_sign": {"agree": 3, "disagree": 0}, "on_each_pair's_order": {"agree": 3, "disagree": 0}, "mean_difference": 0.0133, "mean_absolute_difference_as_percent_of_the_mean_size": 1.1, "mean_absolute_difference_in_changes_between_members_as_percent_of_their_mean_size": 0.3}, "PBEsol against r²SCAN": {"on_each_member's_sign": {"agree": 3, "disagree": 0}, "on_each_pair's_order": {"agree": 3, "disagree": 0}, "mean_difference": -0.0967, "mean_absolute_difference_as_percent_of_the_mean_size": 8.0, "mean_absolute_difference_in_changes_between_members_as_percent_of_their_mean_size": 7.7}}}]}